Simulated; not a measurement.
{"formula": "PrPd2O4", "space_group": "I4_1/a", "property": "phonon-limited electrical resistivity", "method": {"name": "An attempt at harmonic phonons and their coupling to each spin's electrons by linear response in PBEsol, without spin–orbit coupling, and then at the Boltzmann equation with the spins held as they came out, whose result our own script scales to the converged plasma energies", "program": "our DFT code"}, "notes": ["Magnons and disorder of the spins are left out. They add to the resistivity and mix the two spins' currents, the more so the nearer the ordering temperature is, which isn't calculated here. The 4f electrons of Pr are held in the core, so their moments neither scatter the carriers here nor count in telling which spin is the majority.", "These numbers are for spins that are held in order, which can itself make directions differ. If the real crystal orders only below 300 K, or not at all, then at 300 K its current isn't polarised, and any disordered moments may scatter more than the phonons do.", "It's in PBEsol since we don't run r²SCAN's linear response on magnets.", "The remaining notes are on the crystal's structure and ground state.", "Pr is calculated as trivalent, with its 4f electrons held in the core, so their moment and levels are left out. Its PAW file is pslibrary's, regenerated with an added f projector that was set by agreement with VASP.", "Without a U, r²SCAN can turn an insulating oxide or halide with moments into a metal.", "r²SCAN can give a metal moments that are too large, or that the real one lacks, and can choose the wrong order."], "caution": "Some of these results are doubtful; see the notes after them.", "values": {"resistivity_300K_microohm_cm": null}, "structure": {"origin_choice": 2, "cell": {"a": 5.904, "c": 10.231}, "sites": [["Pr", "4a", 0, 0.25, 0.125], ["Pd", "8d", 0, 0, 0.5], ["O", "16f", 0.1487, 0.0466, 0.3248]], "relaxed_in": "r²SCAN", "starting_structure": "a calculated one from the Materials Project"}, "ground_state": {"method": "r²SCAN", "program": "our DFT code", "energy_above_hull_meV_per_atom": 0, "magnetic_order_without_4f_moments": "ferromagnetic", "kind_of_order_is_decided_in_this_method": false}, "notes_on_the_results": {"notes": ["No value is given. Its moments change by 100% with the smearing and k-points of the linear response, so they are too fragile for it.", "Its Fermi surface has features that are too fine for the mesh. The run's numbers follow all the same. They may be far off.", "Our DFT code relaxed the crystal again in PBEsol, starting from the ground state's magnetic order, where its volume is 1.8% smaller. The moments within its atoms' spheres are 8% below the ground state's, and its net moment is 0.29 μB per formula unit, against the ground state's 0.31. Linear response gave its harmonic phonons and their coupling to each spin's electrons, on a mesh that stands for a supercell 12 Å wide.", "With the spins held as they came out, the Boltzmann equation gives a perfect crystal 63.5 μΩ cm from phonons at 300 K, as the inverse of its mean conductivity. It is 43.5 in the plane of a and b, and 813 along c. The mean free path, weighted by the current, comes out at 3.95 nm, far over the 1.03 that λ_tr and the carriers' speeds give, so it isn't among the values. A few carriers with next to nowhere to scatter to probably swamp its mean, and may make the resistivity too low. The main carriers' path is so short that a real crystal's resistivity would begin to saturate.", "Carriers, in PBEsol: those of each spin have a plasma energy of 1.59 eV and 0.67 states per eV per atom, with λ = 0.59 and λ_tr = 0.60. λ_tr counts each collision by how much it turns the current.", "The two spins conduct alike along every direction, so the current isn't polarised.", "By Drude's formula, the resistivity is scaled from the plasma energies on the Fermi surface's mesh to the converged ones. On half as many points along each axis of that mesh, it differs by up to 18%. For a spin that carries much of the current, the density of states on the mesh for the Fermi surface is 35% above the converged one, so λ is probably about as much too high. The phonons' own mesh wasn't refined.", "The remaining notes are on the crystal's structure and ground state.", "The magnetic order is undecided, since the runs disagree on how the lowest states rank."], "on_the_method": {"known_error": "It leaves out magnons and disorder of the spins, and in our tests it gave 0.24 to 0.79 times the measured resistivities of seven magnets that are ordered at 300 K, and Fe's current a polarisation of 21%, against 77% measured in a film (arXiv:2412.20531), but no crystal in those tests has 4f moments. Those runs had passed the checks that this one failed."}}, "run_times": {"this_property": ["Our DFT code, PBEsol single point (14 atoms, 4×4×4 k-mesh, spin-polarised): 15 s on 4 vCPUs (Intel Xeon).", "Our DFT code, PBEsol single point (14 atoms, 576 k-points, spin-polarised): 9 s on 16 vCPUs (AMD EPYC).", "Our DFT code, PBEsol relaxation (14 atoms, 245 k-points, spin-polarised, 6 steps): 70 s on 16 vCPUs (AMD EPYC).", "Our DFT code, PBEsol DFPT electron–phonon coupling with its ground state and Boltzmann resistivity (14 atoms, 6×6×6 k-mesh, 2×2×2 q-mesh, 14×14×14 fine k- and q-mesh, spin-polarised): 83 min on 60 vCPUs (Intel Xeon).", "Together these used 84 vCPU-hours."]}}